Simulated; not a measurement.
{"formula": "C11H10Cu2I2N2S", "space_group": "P-1", "property": "doping limits", "method": {"name": "r²SCAN+rVV10 supercells of the charged native defects, at one k-point, corrected for their size, and set against HSE06's band edges", "program": "VASP 6.6.1, with our DFT code for the band edges and the permittivity, and pydefect 0.10.1 for the correction", "known_error": "Where two crystals' limits differed by 0.75 eV or more, the one with the lower value had reached the higher measured carrier density in 26 of 26 p-type pairs, mostly against three oxides, and 36 of 47 n-type ones, and in wide gaps the limits can be too hopeful by 0.7 eV or more."}, "notes": ["A limit is the Fermi level at which the first of these native defects costs nothing, and says nothing of whether a dopant dissolves or is shallow. The growth may be as rich in I as the element is at 0 K, and isn't limited by the hot gas.", "The remaining notes are on the crystal's structure and ground state.", "r²SCAN binds monovalent Cu in halides too weakly against divalent Cu and the metal, by 0.3 to 0.5 eV for each Cu atom in our tests against measurement. So it makes the real CuCl, CuBr and CuI unstable, and halides with less Cu too stable.", "r²SCAN+rVV10 puts Cu's and Ag's filled d levels too high, so such a compound's gap is typically 0.6 to 1.1 eV too narrow, and can close."], "structure": {"cell": {"a": 7.62, "b": 8.358, "c": 11.757, "alpha": 93.45, "beta": 91.34, "gamma": 109.84}, "sites": [["N", "2i", 0.1274, 0.4238, 0.3769], ["N", "2i", 0.2003, 0.22, 0.1219], ["H", "2i", 0.0173, 0.297, 0.0259], ["H", "2i", 0.0209, 0.1927, 0.4487], ["H", "2i", 0.0929, 0.888, 0.2863], ["H", "2i", 0.1167, 0.3822, 0.7706], ["H", "2i", 0.2057, 0.6509, 0.2997], ["H", "2i", 0.2273, 0.1561, 0.7989], ["H", "2i", 0.2631, 0.9471, 0.9321], ["H", "2i", 0.3068, 0.856, 0.6078], ["H", "2i", 0.4131, 0.0735, 0.3179], ["H", "2i", 0.4937, 0.0875, 0.1757], ["Cu", "2i", 0.3916, 0.4476, 0.4122], ["Cu", "2i", 0.4302, 0.4095, 0.0804], ["C", "2i", 0.0155, 0.715, 0.5991], ["C", "2i", 0.0283, 0.2005, 0.0805], ["C", "2i", 0.0704, 0.9719, 0.2251], ["C", "2i", 0.0872, 0.541, 0.3181], ["C", "2i", 0.092, 0.4769, 0.7199], ["C", "2i", 0.1064, 0.0512, 0.8212], ["C", "2i", 0.1275, 0.9344, 0.8945], ["C", "2i", 0.1994, 0.7423, 0.6319], ["C", "2i", 0.2212, 0.1073, 0.1936], ["C", "2i", 0.239, 0.6212, 0.6943], ["C", "2i", 0.4156, 0.1348, 0.2383], ["S", "2i", 0.4671, 0.6352, 0.7374], ["I", "2i", 0.3738, 0.6939, 0.0658], ["I", "2i", 0.3974, 0.2275, 0.563]], "relaxed_in": "r²SCAN+rVV10", "starting_structure": "a measured one from the Crystallography Open Database"}, "values": {"host_band_gap_eV": 2.78, "p_type_limit_above_valence_band_eV": null, "n_type_limit_below_conduction_band_eV": 0.86, "growth_for_these_limits": "the one that needs the least gas"}, "ground_state": {"method": "r²SCAN+rVV10", "program": "our DFT code", "energy_above_hull_meV_per_atom": 224, "magnetic_order": "none"}, "notes_on_the_results": {"notes": ["The limits are from vacancies of N, H, Cu, C, S and I; the vacancy of a whole C₁₁N₂H₁₀S group; interstitial N, H, Cu, C, S and I; the antisites N on H, N on Cu, N on C, N on S, N on I, H on N, H on Cu, H on C, H on S, H on I, Cu on N, Cu on H, Cu on C, Cu on S, Cu on I, C on N, C on H, C on Cu, C on S, C on I, S on N, S on H, S on Cu, S on C, S on I, I on N, I on H, I on Cu, I on C and I on S. Of the sites of H and C, only three each were calculated. Net charges are in brackets, with any spin. The elements' usual charges are no guide here, so each is taken with its electrons paired at growing charges of both signs, up to one that is too great for it, and beyond 4 only as far as its ions' full charges lead. Unpaired electrons are tried where one of those states has a level for them. A listed state needn't be the defect's stable one anywhere in the gap, and at a high charge may include carriers that the host traps beside it. A defect that rebuilds its bonds in a way that wasn't calculated may cost less, which would make a limit too hopeful. No group was calculated as an interstitial. The supercell has 112 atoms, and its images lie 9.2 Å apart. There, at one mean-value k-point, away from Γ, VASP relaxed 672 defect structures with PBEsol, and then, with r²SCAN+rVV10, each defect's best at each charge that it held. A relaxation stops, often at its first step in the second functional, once it is predicted to gain under 4 meV more in the first or 8 meV in the second, and that gain is counted. One that runs out of steps may have up to 50 meV left. The size correction (after Kumagai and Oba) uses a static permittivity of 3.7 to 5.1 by axis.", "Aligned by the mean electrostatic potential, HSE06's valence-band top lies 0.69 eV below r²SCAN+rVV10's, and its conduction-band bottom 0.33 eV above r²SCAN+rVV10's, whose gap is 1.76 eV with the supercell's settings. These values leave out spin–orbit coupling, which narrows the ground state's gap by 0.04 eV. HSE06 can make a gap this wide too narrow, and both limits too hopeful. In our tests the limits were up to 0.7 eV too hopeful in main-group oxides and nitrides, and the gaps fell shortest in salts, while those of titanates and a tantalate were about right. The chemical potentials are bounded by the crystal's competing phases, calculated in our DFT code with r²SCAN+rVV10 at 0 K, and by H₂ and N₂ at 1000 K and 1 bar, with free energies from CODATA and the NIST-JANAF tables. Any lower form of its own formula is ignored. These energies put the crystal 224 meV per atom above its competing phases of other formulas, so it is taken as level with them, which narrows the chemical potentials' range or fixes them. No growth is in equilibrium with so unstable a crystal. Its own atoms' chemical potentials are on average 0.22 eV higher than those that are used, and one element's may be many times that, which could shift a limit either way.", "p-type limit: not settled, since a calculation gave no energy for the S vacancy (2+), which might pin first. The structures that did settle put it at 0.20 eV or more, counted from the valence-band top into the gap. With the Fermi level at that value, interstitial H (+) costs nothing. This is with chemical potentials, counted from the elements at 0 K, of −1.32 eV for N, −0.32 eV for H, 0.00 eV for Cu, 0.00 eV for C, −0.67 eV for S and −0.39 eV for I, in equilibrium with elemental C, elemental Cu, solid CH₄ from the Materials Project, solid Cu₃S₂ (structure by analogy), solid NH₄I from the Materials Project and solid Cu₄I₅ from OQMD. By these energies the crystal can't form from H₂ and N₂ at 1000 K and 1 bar (−0.71 eV for H and −1.03 eV for N), so the growth that needs the least of those gases is taken, whether or not it is the best. For p-type doping it is usually the worst.", "In that growth, with the Fermi level at the valence-band top, the formation energies, in the order in which the donors would pin it, are −0.20 eV for interstitial H (+), −0.03 eV for S on N (+), 0.27 eV for interstitial Cu (+), 0.83 eV for the I vacancy (+), 1.24 eV for S on I (+), 1.30 eV for interstitial I (+), 2.80 eV for Cu on I (2+), 1.68 eV for N on C (+), 1.88 eV for I on S (+), 2.13 eV for Cu on C (+), 2.32 eV for the H vacancy (+), 2.59 eV for I on C (+), 2.75 eV for S on Cu (+), 5.74 eV for interstitial C (2+), 3.17 eV for Cu on I (+, spin 1/2), 3.66 eV for I on N (+, spin 1/2), 4.15 eV for interstitial C (+, spin 1/2), 4.28 eV for interstitial N (+), 4.32 eV for C on H (+), 4.40 eV for C on Cu (+), 4.95 eV for N on I (+, spin 1/2) and 5.30 eV for C on I (+). Where a defect costs more at a greater charge, by these energies it never takes that charge with the Fermi level in the gap. For a lower form of the H vacancy (+), a lower form of interstitial I (+), Cu on S (+), a lower form of Cu on I (2+), a lower form of C on Cu (+) and a lower form of C on I (+) there is only a rough estimate from PBEsol, by which each would pin the Fermi level later. Interstitial H (+) has 1 N at 1.04 Å, and one Cu atom has moved 0.9 Å away from it.", "n-type limit: 0.86 eV, counted from the conduction-band bottom into the gap. With the Fermi level there, the Cu vacancy (−) costs nothing. This is in the same growth.", "In that growth, with the Fermi level at the conduction-band bottom, the formation energies, in the order in which the acceptors would pin it, are −0.86 eV for the Cu vacancy (−), −0.76 eV for C on N (−), −0.51 eV for H on C (−), −0.51 eV for N on C (−), −0.34 eV for H on S (−), −0.34 eV for H on Cu (−, spin 1/2), −0.29 eV for the N vacancy (−), −0.51 eV for the C vacancy (2−), −0.11 eV for N on S (−), 0.02 eV for I on C (−), 0.04 eV for the C vacancy (−, spin 1/2), 0.04 eV for S on N (−), 0.09 eV for Cu on C (−), 0.09 eV for C on S (−, spin 1/2), 0.43 eV for C on S (2−), 0.46 eV for the S vacancy (2−), 0.26 eV for the H vacancy (−), 0.28 eV for S on H (−), 0.28 eV for interstitial I (−), 0.33 eV for S on I (−), 0.40 eV for interstitial H (−), 1.00 eV for H on Cu (2−), 0.55 eV for the S vacancy (−, spin 1/2), 1.61 eV for Cu on N (2−), 1.72 eV for H on N (2−), 1.86 eV for S on C (2−), 1.04 eV for Cu on N (−, spin 1/2), 1.14 eV for Cu on S (−), 2.40 eV for interstitial C (2−), 1.24 eV for H on N (−, spin 1/2), 1.25 eV for interstitial Cu (−), 1.41 eV for S on Cu (−), 2.88 eV for N on H (2−), 3.04 eV for interstitial S (2−), 1.53 eV for I on S (−), 3.16 eV for Cu on H (2−), 1.60 eV for S on C (−, spin 1/2), 4.98 eV for Cu on C (3−), 5.09 eV for C on H (3−), 5.29 eV for H on C (3−), 3.63 eV for Cu on C (2−, spin 1/2), 3.75 eV for C on H (2−, spin 1/2), 1.91 eV for Cu on H (−, spin 1/2), 3.86 eV for H on C (2−, spin 1/2), 2.02 eV for interstitial C (−, spin 1/2), 4.04 eV for N on Cu (2−), 2.45 eV for N on H (−, spin 1/2), 2.51 eV for interstitial S (−, spin 1/2), 5.25 eV for I on N (2−), 5.28 eV for N on I (2−), 8.14 eV for C on I (3−), 6.27 eV for C on I (2−, spin 1/2), 3.28 eV for the I vacancy (−), 3.39 eV for C on H (−, spin 1), 3.64 eV for interstitial N (−), 3.81 eV for N on Cu (−, spin 1/2), 4.17 eV for I on N (−, spin 1/2), 4.31 eV for C on Cu (−), 4.55 eV for N on I (−, spin 1/2) and 5.72 eV for C on I (−, spin 1). Where a defect costs more at a greater charge, by these energies it never takes that charge with the Fermi level in the gap. For the C vacancy (4−), a lower form of interstitial S (2−), interstitial S (4−), a lower form of N on H (2−), N on H (4−), N on Cu (4−), a lower form of H on N (2−), H on N (4−), H on Cu (4−), a lower form of H on C (3−), Cu on H (4−), a lower form of Cu on C (−), a lower form of Cu on C (3−), a lower form of C on Cu (−), C on Cu (3−), S on H (3−), S on C (4−), S on C (6−), a lower form of I on N (2−), I on N (4−), I on H (2−), I on H (4−), I on Cu (2−), I on C (3−) and I on C (5−) there is only a rough estimate from PBEsol, by which each would pin the Fermi level later. Around the Cu vacancy (−), its nearest N (at first 2.02 Å away) moves about 0.05 Å outwards, and its nearest S (at first 2.36 Å away) moves about 0.05 Å inwards.", "The N vacancy (+), the H vacancy (3+), the H vacancy (2+), the Cu vacancy (+), the C vacancy (2+), the C vacancy (+), the S vacancy (4+), the I vacancy (3+), the I vacancy (2+), the C₁₁N₂H₁₀S vacancy (2+), interstitial N (3+), interstitial N (2+), interstitial H (3+), interstitial H (2+), interstitial Cu (3+), interstitial Cu (2+), interstitial C (4+), interstitial C (3+), interstitial S (2+), interstitial S (+), interstitial I (3+), interstitial I (2+), N on H (2+), N on H (+), N on Cu (2+), N on Cu (+), N on C (3+), N on C (2+), N on S (+), N on I (2+), H on N (2+), H on N (+), H on Cu (2+), H on Cu (+), H on C (+), H on S (+), H on I (2+), H on I (+), Cu on N (2+), Cu on N (+), Cu on H (2+), Cu on H (+), Cu on C (3+), Cu on C (2+), Cu on S (3+), Cu on I (4+), Cu on I (3+), C on N (+), C on H (3+), C on H (2+), C on Cu (3+), C on Cu (2+), C on S (2+), C on S (+), C on I (3+), C on I (2+), S on N (3+), S on N (2+), S on H (+), S on H (3+), S on H (2+), S on Cu (3+), S on Cu (2+), S on C (2+), S on C (+), S on I (3+), S on I (2+), I on N (2+), I on H (2+), I on H (+), I on Cu (2+), I on Cu (+), I on C (3+), I on C (2+), I on S (3+) and I on S (2+) are left out, since each doesn't hold that charge here, and takes electrons from the valence band or from distant atoms. The N vacancy (3−), the N vacancy (2−), the H vacancy (3−), the H vacancy (2−), the Cu vacancy (3−), the Cu vacancy (2−), the S vacancy (4−), the I vacancy (3−), the I vacancy (2−), the C₁₁N₂H₁₀S vacancy (2−), interstitial N (3−), interstitial N (2−), interstitial H (3−), interstitial H (2−), interstitial Cu (3−), interstitial Cu (2−), interstitial C (4−), interstitial I (3−), N on C (3−), N on C (2−), N on S (3−), N on S (2−), N on I (4−), N on I (3−), H on S (3−), H on S (2−), H on I (2−), H on I (−), Cu on N (4−), Cu on N (3−), Cu on S (3−), Cu on S (2−), Cu on I (2−), Cu on I (−), C on N (3−), C on N (2−), C on S (4−), C on S (3−), S on N (3−), S on N (2−), S on Cu (3−), S on Cu (2−), S on I (3−), S on I (2−), I on Cu (4−), I on S (3−) and I on S (2−) are left out, since each doesn't hold that charge here, and gives electrons to the conduction band or to distant atoms. Whether a defect holds a charge was tested only in PBEsol or r²SCAN, so a state that is left out might be held with the Fermi level between r²SCAN's band edge and HSE06's. One of the runs for each of interstitial N (+), interstitial H (+), interstitial I (3+), N on I (2+), Cu on S (3+), I on Cu (2+), interstitial C (2−), N on Cu (4−), N on C (3−), H on N (4−), S on C (2−) and S on C (4−) gave no usable energy, so a cheaper form may have been missed. A hole or an electron in a wide orbital that is made of a band's own states is taken to move with that band's edge from r²SCAN to HSE06. The formation energies above include that change, which is 0.69 eV for I on N (+, spin 1/2), 0.66 eV for the I vacancy (−), 0.66 eV for H on Cu (2−), 0.66 eV for Cu on H (2−), 0.66 eV for Cu on C (3−), 0.33 eV for Cu on C (2−, spin 1/2), 0.66 eV for C on I (3−), 0.66 eV for I on N (2−) and 0.33 eV for I on N (−, spin 1/2)."]}, "run_times": {"this_property": ["Our DFT code, r²SCAN single point, 2 runs (56 atoms): 11 s (18 k-points) and 24 s (60 k-points) on 16 vCPUs (AMD EPYC).", "Our DFT code, r²SCAN single point with band energies, 3 runs (56 atoms): from 30 s (18 k-points, bands at 64 k-points) to 48 s (32 k-points, bands at 4 k-points) on 16 vCPUs, summing to 1.8 min.", "Our DFT code, HSE06 single point with band energies (56 atoms, 18 k-points, bands at 3 k-points): 7.6 min on 32 vCPUs (Intel Xeon).", "Our DFT code, r²SCAN DFPT Γ-point phonons, permittivity and Born charges with their ground state (56 atoms, 24 k-points, further k-points of its own for the field's response): 13 min on 16 vCPUs (Intel Xeon).", "pydefect, finite-size charge corrections, 741 runs: 2 to 6 s each on 4 vCPUs, summing to 29 min.", "Its runs, timed or not, include those on the perfect crystal, and any on an element, but not those behind its hull of competing phases."]}}